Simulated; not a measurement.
{"material": "amorphous Ho₀.₈Sn₀.₂O₁.₆ on 4H-SiC", "family": "amorphous insulators on GaN and silicon carbide", "design": {"channel": "4H-SiC", "host": "Ho", "guest": "Sn", "share": 0.2, "nitrogen": 0}, "what": "one periodic stack of amorphous Ho₀.₈Sn₀.₂O₁.₆ and 4H-SiC(0001), with two interfaces", "formula": "Ho28Sn7C120H24O68Si120", "method": "Quenched from the melt with the learned potential PET-MAD, and partly relaxed in r²SCAN (our DFT code) with the channel's inner planes held. The barriers use this stack's line-up, HSE06 edges for the channel, and dielectric-dependent PBE0 edges for the vibrating glass. The channel is two mirrored halves, whose backs are capped with hydrogen and face each other across a gap.", "check_against_measurements": {"summary": "Barriers for holes were compared with 18 photoemission values from three groups, mostly of simple oxides on GaN. A change of insulator within one group's values was 0.63 eV off, against 1.03 eV for predicting no change, but among the metal oxides alone it was hardly better than predicting no change. Barriers for electrons failed the same check (1.6 eV off, no better than no change), and oxynitrides, the interface's own dipole and the other properties are unchecked.", "properties": {"barrier for holes": {"bar": "missed, with an error in a change of 0.63 eV, where 0.5 was allowed and predicting no change gives 1.03", "least_change_taken_as_resolved": "0.65 eV"}}, "failed": {"barrier for electrons": "an error in a change of 1.63 eV, against a bar of 0.50 and 1.60 for predicting no change"}}, "known_limit": "Against 12 measured cases on GaN and SiC, ten of this method's conduction edges were within about 0.8 eV, as often high as low. MgO's was about 3 eV too low, and that of an oxide of Al and Ti 1.5 eV too high. So a change in the barrier for electrons between insulators was no better than predicting none. Where our DFT code holds a lanthanide's 4f shell in the core, it uses pslibrary's PAW files with an added f projector. That projector was set by agreement with VASP, so a repeat in VASP isn't wholly independent.", "caveats": ["The learned potential treated Ho as Y. DFT has Ho with its 4f shell in the core, so the edges leave out any 4f levels.", "By our own rule, a cell is partly crystallised if its cations' strongest Bragg peak is over half a perfect crystal's. Glassy ones have 0.15 to 0.4 of it, and some lie between.", "The hybrid's gaps of these glasses can miss those of real films by about 2 eV either way. Silica's is 9.9 eV against a measured 8.9 (Afanas'ev and Stesmans, 2000), and MgO's barriers on GaN are 2.3 eV for holes and 0.1 for electrons, against a measured 1.2 and 2.8 (Supardan and colleagues, 2019)."], "quench_ps": 13.8, "partly_crystallised": false, "strongest_bragg_peak_of_the_cations": 0.476, "barriers_ev": {"electrons": null, "holes": null}, "r2scan_gap_at_one_k_point_ev": 0.052, "largest_force_left_ev_angstrom": 0.444, "structure_from_learned_potential": {"lattice_angstrom": [[9.228, 5.328, 0.0], [-9.228, 5.328, 0.0], [0.0, 0.0, 45.068]], "sites_fractional": [["Si", 0.0023, 0.5026, 0.6084], ["Si", 0.1672, 0.8316, 0.6098], ["Si", 0.9989, 0.0037, 0.6099], ["Si", 0.1665, 0.337, 0.6086], ["Si", 0.3384, 0.6725, 0.6088], ["Si", 0.3318, 0.1686, 0.6091], ["Si", 0.4996, 0.5027, 0.6087], ["Si", 0.6733, 0.8416, 0.608], ["Si", 0.501, 0.0048, 0.6099], ["Si", 0.6639, 0.3325, 0.6085], ["Si", 0.8326, 0.6672, 0.6106], ["Si", 0.8318, 0.1697, 0.6086], ["C", 0.1691, 0.6682, 0.5941], ["C", 0.3323, 0.0018, 0.595], ["C", 0.1671, 0.1697, 0.5946], ["C", 0.3339, 0.5028, 0.5941], ["C", 0.5029, 0.8391, 0.5944], ["C", 0.4985, 0.3349, 0.5944], ["C", 0.6671, 0.6683, 0.5946], ["C", 0.8371, 0.0061, 0.5934], ["C", 0.6654, 0.1685, 0.5938], ["C", 0.8328, 0.5003, 0.5948], ["C", 0.0, 0.8348, 0.5955], ["C", 0.0009, 0.336, 0.594], ["Si", 0.1671, 0.667, 0.5526], ["Si", 0.333, 0.0002, 0.5531], ["Si", 0.1666, 0.1669, 0.5529], ["Si", 0.3333, 0.5005, 0.5526], ["Si", 0.5004, 0.8347, 0.5528], ["Si", 0.4996, 0.3335, 0.5526], ["Si", 0.6669, 0.6667, 0.5529], ["Si", 0.8342, 0.0011, 0.5524], ["Si", 0.6662, 0.1666, 0.5526], ["Si", 0.8332, 0.5001, 0.5529], ["Si", 0.9997, 0.8335, 0.5534], ["Si", 0.0002, 0.3337, 0.5526], ["C", 0.1667, 0.5, 0.5383], ["C", 0.3333, 0.8333, 0.5383], ["C", 0.1667, 1.0, 0.5383], ["C", 0.3333, 0.3333, 0.5383], ["C", 0.5, 0.6667, 0.5383], ["C", 0.5, 0.1667, 0.5383], ["C", 0.6667, 0.5, 0.5383], ["C", 0.8333, 0.8333, 0.5383], ["C", 0.6667, 1.0, 0.5383], ["C", 0.8333, 0.3333, 0.5383], ["C", 0.0, 0.6667, 0.5383], ["C", 0.0, 0.1667, 0.5383], ["Si", 0.1667, 0.5, 0.4963], ["Si", 0.3333, 0.8333, 0.4963], ["Si", 0.1667, 1.0, 0.4963], ["Si", 0.3333, 0.3333, 0.4963], ["Si", 0.5, 0.6667, 0.4963], ["Si", 0.5, 0.1667, 0.4963], ["Si", 0.6667, 0.5, 0.4963], ["Si", 0.8333, 0.8333, 0.4963], ["Si", 0.6667, 1.0, 0.4963], ["Si", 0.8333, 0.3333, 0.4963], ["Si", 0.0, 0.6667, 0.4963], ["Si", 0.0, 0.1667, 0.4963], ["C", 0.1667, 0.6667, 0.4823], ["C", 0.3333, 0.0, 0.4823], ["C", 0.1667, 0.1667, 0.4823], ["C", 0.3333, 0.5, 0.4823], ["C", 0.5, 0.8333, 0.4823], ["C", 0.5, 0.3333, 0.4823], ["C", 0.6667, 0.6667, 0.4823], ["C", 0.8333, 0.0, 0.4823], ["C", 0.6667, 0.1667, 0.4823], ["C", 0.8333, 0.5, 0.4823], ["C", 0.0, 0.8333, 0.4823], ["C", 0.0, 0.3333, 0.4823], ["Si", 0.1667, 0.6667, 0.4404], ["Si", 0.3333, 0.0, 0.4404], ["Si", 0.1667, 0.1667, 0.4404], ["Si", 0.3333, 0.5, 0.4404], ["Si", 0.5, 0.8333, 0.4404], ["Si", 0.5, 0.3333, 0.4404], ["Si", 0.6667, 0.6667, 0.4404], ["Si", 0.8333, 0.0, 0.4404], ["Si", 0.6667, 0.1667, 0.4404], ["Si", 0.8333, 0.5, 0.4404], ["Si", 0.0, 0.8333, 0.4404], ["Si", 0.0, 0.3333, 0.4404], ["C", 1.0, 0.5, 0.4266], ["C", 0.1667, 0.8333, 0.4266], ["C", 0.0, 0.0, 0.4266], ["C", 0.1667, 0.3333, 0.4266], ["C", 0.3333, 0.6667, 0.4266], ["C", 0.3333, 0.1667, 0.4266], ["C", 0.5, 0.5, 0.4266], ["C", 0.6667, 0.8333, 0.4266], ["C", 0.5, 1.0, 0.4266], ["C", 0.6667, 0.3333, 0.4266], ["C", 0.8333, 0.6667, 0.4266], ["C", 0.8333, 0.1667, 0.4266], ["Si", 1.0, 0.5, 0.3846], ["Si", 0.1667, 0.8333, 0.3846], ["Si", 0.0, 0.0, 0.3846], ["Si", 0.1667, 0.3333, 0.3846], ["Si", 0.3333, 0.6667, 0.3846], ["Si", 0.3333, 0.1667, 0.3846], ["Si", 0.5, 0.5, 0.3846], ["Si", 0.6667, 0.8333, 0.3846], ["Si", 0.5, 1.0, 0.3846], ["Si", 0.6667, 0.3333, 0.3846], ["Si", 0.8333, 0.6667, 0.3846], ["Si", 0.8333, 0.1667, 0.3846], ["C", 0.1667, 0.6667, 0.3706], ["C", 0.3333, 0.0, 0.3706], ["C", 0.1667, 0.1667, 0.3706], ["C", 0.3333, 0.5, 0.3706], ["C", 0.5, 0.8333, 0.3706], ["C", 0.5, 0.3333, 0.3706], ["C", 0.6667, 0.6667, 0.3706], ["C", 0.8333, 0.0, 0.3706], ["C", 0.6667, 0.1667, 0.3706], ["C", 0.8333, 0.5, 0.3706], ["C", 0.0, 0.8333, 0.3706], ["C", 0.0, 0.3333, 0.3706], ["H", 0.1667, 0.6667, 0.3469], ["H", 0.3333, 0.0, 0.3469], ["H", 0.1667, 0.1667, 0.3469], ["H", 0.3333, 0.5, 0.3469], ["H", 0.5, 0.8333, 0.3469], ["H", 0.5, 0.3333, 0.3469], ["H", 0.6667, 0.6667, 0.3469], ["H", 0.8333, 0.0, 0.3469], ["H", 0.6667, 0.1667, 0.3469], ["H", 0.8333, 0.5, 0.3469], ["H", 0.0, 0.8333, 0.3469], ["H", 0.0, 0.3333, 0.3469], ["Si", 0.002, 0.5068, 0.0007], ["Si", 0.1747, 0.8352, 0.0005], ["Si", 0.0008, 0.9998, 0.9972], ["Si", 0.1649, 0.3347, 0.9992], ["Si", 0.3324, 0.6645, 0.999], ["Si", 0.3357, 0.1667, 0.9987], ["Si", 0.495, 0.4964, 0.9996], ["Si", 0.6645, 0.8287, 0.998], ["Si", 0.5029, 0.0049, 1.0], ["Si", 0.6712, 0.338, 0.0002], ["Si", 0.8349, 0.6659, 0.9997], ["Si", 0.8348, 0.168, 0.9981], ["C", 0.1701, 0.6682, 0.0154], ["C", 0.3369, 0.0035, 0.0149], ["C", 0.1668, 0.1668, 0.013], ["C", 0.3317, 0.499, 0.0145], ["C", 0.501, 0.8342, 0.0132], ["C", 0.5008, 0.3335, 0.0141], ["C", 0.6653, 0.6645, 0.0136], ["C", 0.8324, 0.9987, 0.0126], ["C", 0.6702, 0.1693, 0.0141], ["C", 0.8347, 0.5025, 0.0154], ["C", 0.0031, 0.8348, 0.0133], ["C", 0.9988, 0.3345, 0.0138], ["Si", 0.1675, 0.6669, 0.056], ["Si", 0.334, 0.0009, 0.0558], ["Si", 0.1665, 0.1664, 0.0548], ["Si", 0.3328, 0.4997, 0.0555], ["Si", 0.5003, 0.8334, 0.055], ["Si", 0.4999, 0.3333, 0.0554], ["Si", 0.6663, 0.6663, 0.0552], ["Si", 0.8331, 0.9997, 0.0546], ["Si", 0.6677, 0.1671, 0.0554], ["Si", 0.8335, 0.5006, 0.0561], ["Si", 0.0006, 0.8339, 0.055], ["Si", 0.9995, 0.3332, 0.0553], ["C", 0.1667, 0.5, 0.0697], ["C", 0.3333, 0.8333, 0.0697], ["C", 0.1667, 1.0, 0.0697], ["C", 0.3333, 0.3333, 0.0697], ["C", 0.5, 0.6667, 0.0697], ["C", 0.5, 0.1667, 0.0697], ["C", 0.6667, 0.5, 0.0697], ["C", 0.8333, 0.8333, 0.0697], ["C", 0.6667, 1.0, 0.0697], ["C", 0.8333, 0.3333, 0.0697], ["C", 0.0, 0.6667, 0.0697], ["C", 0.0, 0.1667, 0.0697], ["Si", 0.1667, 0.5, 0.1117], ["Si", 0.3333, 0.8333, 0.1117], ["Si", 0.1667, 1.0, 0.1117], ["Si", 0.3333, 0.3333, 0.1117], ["Si", 0.5, 0.6667, 0.1117], ["Si", 0.5, 0.1667, 0.1117], ["Si", 0.6667, 0.5, 0.1117], ["Si", 0.8333, 0.8333, 0.1117], ["Si", 0.6667, 1.0, 0.1117], ["Si", 0.8333, 0.3333, 0.1117], ["Si", 0.0, 0.6667, 0.1117], ["Si", 0.0, 0.1667, 0.1117], ["C", 0.1667, 0.6667, 0.1257], ["C", 0.3333, 0.0, 0.1257], ["C", 0.1667, 0.1667, 0.1257], ["C", 0.3333, 0.5, 0.1257], ["C", 0.5, 0.8333, 0.1257], ["C", 0.5, 0.3333, 0.1257], ["C", 0.6667, 0.6667, 0.1257], ["C", 0.8333, 0.0, 0.1257], ["C", 0.6667, 0.1667, 0.1257], ["C", 0.8333, 0.5, 0.1257], ["C", 0.0, 0.8333, 0.1257], ["C", 0.0, 0.3333, 0.1257], ["Si", 0.1667, 0.6667, 0.1676], ["Si", 0.3333, 0.0, 0.1676], ["Si", 0.1667, 0.1667, 0.1676], ["Si", 0.3333, 0.5, 0.1676], ["Si", 0.5, 0.8333, 0.1676], ["Si", 0.5, 0.3333, 0.1676], ["Si", 0.6667, 0.6667, 0.1676], ["Si", 0.8333, 0.0, 0.1676], ["Si", 0.6667, 0.1667, 0.1676], ["Si", 0.8333, 0.5, 0.1676], ["Si", 0.0, 0.8333, 0.1676], ["Si", 0.0, 0.3333, 0.1676], ["C", 1.0, 0.5, 0.1815], ["C", 0.1667, 0.8333, 0.1815], ["C", 0.0, 0.0, 0.1815], ["C", 0.1667, 0.3333, 0.1815], ["C", 0.3333, 0.6667, 0.1815], ["C", 0.3333, 0.1667, 0.1815], ["C", 0.5, 0.5, 0.1815], ["C", 0.6667, 0.8333, 0.1815], ["C", 0.5, 1.0, 0.1815], ["C", 0.6667, 0.3333, 0.1815], ["C", 0.8333, 0.6667, 0.1815], ["C", 0.8333, 0.1667, 0.1815], ["Si", 1.0, 0.5, 0.2235], ["Si", 0.1667, 0.8333, 0.2235], ["Si", 0.0, 0.0, 0.2235], ["Si", 0.1667, 0.3333, 0.2235], ["Si", 0.3333, 0.6667, 0.2235], ["Si", 0.3333, 0.1667, 0.2235], ["Si", 0.5, 0.5, 0.2235], ["Si", 0.6667, 0.8333, 0.2235], ["Si", 0.5, 1.0, 0.2235], ["Si", 0.6667, 0.3333, 0.2235], ["Si", 0.8333, 0.6667, 0.2235], ["Si", 0.8333, 0.1667, 0.2235], ["C", 0.1667, 0.6667, 0.2375], ["C", 0.3333, 0.0, 0.2375], ["C", 0.1667, 0.1667, 0.2375], ["C", 0.3333, 0.5, 0.2375], ["C", 0.5, 0.8333, 0.2375], ["C", 0.5, 0.3333, 0.2375], ["C", 0.6667, 0.6667, 0.2375], ["C", 0.8333, 0.0, 0.2375], ["C", 0.6667, 0.1667, 0.2375], ["C", 0.8333, 0.5, 0.2375], ["C", 0.0, 0.8333, 0.2375], ["C", 0.0, 0.3333, 0.2375], ["H", 0.1667, 0.6667, 0.2612], ["H", 0.3333, 0.0, 0.2612], ["H", 0.1667, 0.1667, 0.2612], ["H", 0.3333, 0.5, 0.2612], ["H", 0.5, 0.8333, 0.2612], ["H", 0.5, 0.3333, 0.2612], ["H", 0.6667, 0.6667, 0.2612], ["H", 0.8333, 0.0, 0.2612], ["H", 0.6667, 0.1667, 0.2612], ["H", 0.8333, 0.5, 0.2612], ["H", 0.0, 0.8333, 0.2612], ["H", 0.0, 0.3333, 0.2612], ["Sn", 0.7431, 0.9042, 0.7993], ["O", 0.5248, 0.8451, 0.7079], ["O", 0.5297, 0.1518, 0.8607], ["Ho", 0.902, 0.4809, 0.869], ["Ho", 0.1006, 0.931, 0.6772], ["Ho", 0.9656, 0.224, 0.6805], ["Sn", 0.4411, 0.6771, 0.8589], ["O", 0.3339, 0.1766, 0.6461], ["O", 0.5068, 0.0178, 0.9643], ["O", 0.3229, 0.0076, 0.6968], ["O", 0.7551, 0.0997, 0.7948], ["O", 0.7343, 0.5316, 0.8552], ["O", 0.4063, 0.4612, 0.76], ["O", 0.4224, 0.4974, 0.8386], ["O", 0.0047, 0.6848, 0.698], ["O", 0.3417, 0.1702, 0.963], ["Ho", 0.8348, 0.4868, 0.674], ["Ho", 0.8017, 0.7852, 0.8643], ["O", 0.0053, 0.5253, 0.9657], ["O", 0.3338, 0.6622, 0.9636], ["O", 0.25, 0.1091, 0.7732], ["Ho", 0.6541, 0.6039, 0.9314], ["O", 0.835, 0.662, 0.964], ["Ho", 0.0833, 0.9412, 0.8054], ["O", 0.6483, 0.867, 0.8404], ["Ho", 0.2569, 0.9226, 0.7412], ["Sn", 0.3277, 0.3552, 0.6736], ["O", 0.1594, 0.206, 0.6966], ["Ho", 0.1876, 0.641, 0.6796], ["O", 0.0075, 0.5067, 0.6445], ["Ho", 0.8056, 0.5514, 0.803], ["O", 0.9322, 0.9775, 0.7763], ["O", 0.2741, 0.1871, 0.8884], ["O", 0.4776, 0.3269, 0.6959], ["Ho", 0.8217, 0.7969, 0.7382], ["O", 0.605, 0.9885, 0.911], ["Ho", 0.3057, 0.3422, 0.8011], ["O", 0.3311, 0.5291, 0.6949], ["O", 0.1976, 0.8385, 0.9654], ["Ho", 0.0861, 0.1443, 0.7427], ["O", 0.8207, 0.7694, 0.8137], ["O", 0.2539, 0.8834, 0.9065], ["Ho", 0.502, 0.362, 0.8626], ["O", 0.4725, 0.0262, 0.7607], ["Sn", 0.193, 0.6993, 0.8073], ["Ho", 0.4682, 0.132, 0.8014], ["Ho", 0.5492, 0.7108, 0.6742], ["O", 0.1598, 0.3388, 0.9635], ["O", 0.0047, 0.0136, 0.6456], ["Ho", 0.8172, 0.9822, 0.9318], ["O", 0.8287, 0.6548, 0.6462], ["O", 0.6816, 0.3461, 0.9649], ["O", 0.5005, 0.0167, 0.6456], ["O", 0.6307, 0.8144, 0.7635], ["Ho", 0.5958, 0.2047, 0.929], ["O", 0.1051, 0.3141, 0.7749], ["O", 0.1173, 0.3033, 0.9034], ["O", 0.8609, 0.7807, 0.9106], ["O", 0.8299, 0.1794, 0.6438], ["Sn", 0.0846, 0.1603, 0.8705], ["O", 0.8394, 0.1699, 0.9617], ["Sn", 0.9482, 0.2811, 0.8033], ["O", 0.0494, 0.9316, 0.7251], ["Ho", 0.9991, 0.3794, 0.9321], ["Ho", 0.5677, 0.4283, 0.7405], ["O", 0.652, 0.327, 0.6448], ["O", 0.0338, 0.5743, 0.9069], ["O", 0.8698, 0.2955, 0.8428], ["Ho", 0.3938, 0.8379, 0.9332], ["O", 0.2828, 0.9145, 0.8213], ["O", 0.8707, 0.0786, 0.7203], ["O", 0.016, 0.641, 0.8335], ["Ho", 0.0014, 0.5616, 0.7414], ["Ho", 0.3045, 0.3026, 0.9323], ["O", 0.7951, 0.2869, 0.9028], ["O", 0.5841, 0.3643, 0.7912], ["O", 0.7991, 0.5871, 0.7532], ["O", 0.0531, 0.9594, 0.8548], ["O", 0.3373, 0.1954, 0.8303], ["Sn", 0.4977, 0.1611, 0.6744], ["O", 0.4894, 0.5017, 0.6451], ["O", 0.0846, 0.2292, 0.8293], ["O", 0.6651, 0.2223, 0.7031], ["Ho", 0.4206, 0.6538, 0.7387], ["O", 0.6608, 0.8141, 0.9617], ["O", 0.9924, 0.9969, 0.9615], ["Ho", 0.0343, 0.7482, 0.9315], ["O", 0.2342, 0.6956, 0.7324], ["O", 0.1668, 0.3406, 0.645], ["Ho", 0.6508, 0.0408, 0.7318], ["O", 0.9915, 0.428, 0.7016], ["O", 0.1713, 0.8209, 0.6455], ["Ho", 0.7046, 0.097, 0.8681], ["O", 0.48, 0.4876, 0.9638], ["O", 0.6899, 0.8534, 0.6429], ["O", 0.8735, 0.0342, 0.8834], ["O", 0.5364, 0.3768, 0.9122], ["O", 0.9206, 0.4359, 0.7841], ["O", 0.5798, 0.6694, 0.8903], ["Ho", 0.2849, 0.0021, 0.8664], ["O", 0.3506, 0.6799, 0.6446], ["O", 0.6242, 0.6395, 0.7153], ["O", 0.084, 0.7653, 0.7765]]}, "structure_after_r2scan": {"lattice_angstrom": [[9.228, 5.328, 0.0], [-9.228, 5.328, 0.0], [0.0, 0.0, 45.068]], "sites_fractional": [["Si", 0.0027, 0.5009, 0.6085], ["Si", 0.1681, 0.8299, 0.6097], ["Si", 1.0, 0.0014, 0.6105], ["Si", 0.1653, 0.3338, 0.6091], ["Si", 0.3374, 0.6693, 0.6092], ["Si", 0.332, 0.1672, 0.609], ["Si", 0.4975, 0.4983, 0.6092], ["Si", 0.6724, 0.839, 0.6089], ["Si", 0.5008, 0.0026, 0.6098], ["Si", 0.6629, 0.3301, 0.6088], ["Si", 0.8342, 0.6658, 0.6115], ["Si", 0.8326, 0.1686, 0.6089], ["C", 0.1679, 0.665, 0.5939], ["C", 0.3307, 0.999, 0.5948], ["C", 0.1651, 0.1659, 0.5948], ["C", 0.3315, 0.4987, 0.5944], ["C", 0.5008, 0.835, 0.5945], ["C", 0.4973, 0.3318, 0.5942], ["C", 0.6655, 0.6643, 0.5953], ["C", 0.8351, 0.0017, 0.5939], ["C", 0.6642, 0.1652, 0.5938], ["C", 0.8314, 0.4972, 0.595], ["C", 0.9982, 0.8312, 0.5954], ["C", 0.9994, 0.3327, 0.594], ["Si", 0.1676, 0.6669, 0.5525], ["Si", 0.3334, 0.0003, 0.5529], ["Si", 0.1668, 0.1669, 0.5529], ["Si", 0.3334, 0.5002, 0.5527], ["Si", 0.5009, 0.8344, 0.5528], ["Si", 0.4999, 0.3336, 0.5526], ["Si", 0.6672, 0.6667, 0.5531], ["Si", 0.8345, 0.0011, 0.5526], ["Si", 0.6667, 0.1668, 0.5525], ["Si", 0.8334, 0.5002, 0.553], ["Si", 0.0, 0.8335, 0.5534], ["Si", 0.0006, 0.3338, 0.5525], ["C", 0.1667, 0.5, 0.5383], ["C", 0.3333, 0.8333, 0.5383], ["C", 0.1667, 1.0, 0.5383], ["C", 0.3333, 0.3333, 0.5383], ["C", 0.5, 0.6667, 0.5383], ["C", 0.5, 0.1667, 0.5383], ["C", 0.6667, 0.5, 0.5383], ["C", 0.8333, 0.8333, 0.5383], ["C", 0.6667, 1.0, 0.5383], ["C", 0.8333, 0.3333, 0.5383], ["C", 0.0, 0.6667, 0.5383], ["C", 0.0, 0.1667, 0.5383], ["Si", 0.1667, 0.5, 0.4963], ["Si", 0.3333, 0.8333, 0.4963], ["Si", 0.1667, 1.0, 0.4963], ["Si", 0.3333, 0.3333, 0.4963], ["Si", 0.5, 0.6667, 0.4963], ["Si", 0.5, 0.1667, 0.4963], ["Si", 0.6667, 0.5, 0.4963], ["Si", 0.8333, 0.8333, 0.4963], ["Si", 0.6667, 1.0, 0.4963], ["Si", 0.8333, 0.3333, 0.4963], ["Si", 0.0, 0.6667, 0.4963], ["Si", 0.0, 0.1667, 0.4963], ["C", 0.1667, 0.6667, 0.4823], ["C", 0.3333, 0.0, 0.4823], ["C", 0.1667, 0.1667, 0.4823], ["C", 0.3333, 0.5, 0.4823], ["C", 0.5, 0.8333, 0.4823], ["C", 0.5, 0.3333, 0.4823], ["C", 0.6667, 0.6667, 0.4823], ["C", 0.8333, 0.0, 0.4823], ["C", 0.6667, 0.1667, 0.4823], ["C", 0.8333, 0.5, 0.4823], ["C", 0.0, 0.8333, 0.4823], ["C", 0.0, 0.3333, 0.4823], ["Si", 0.1667, 0.6667, 0.4404], ["Si", 0.3333, 0.0, 0.4404], ["Si", 0.1667, 0.1667, 0.4404], ["Si", 0.3333, 0.5, 0.4404], ["Si", 0.5, 0.8333, 0.4404], ["Si", 0.5, 0.3333, 0.4404], ["Si", 0.6667, 0.6667, 0.4404], ["Si", 0.8333, 0.0, 0.4404], ["Si", 0.6667, 0.1667, 0.4404], ["Si", 0.8333, 0.5, 0.4404], ["Si", 0.0, 0.8333, 0.4404], ["Si", 0.0, 0.3333, 0.4404], ["C", 1.0, 0.5, 0.4266], ["C", 0.1667, 0.8333, 0.4266], ["C", 0.0, 0.0, 0.4266], ["C", 0.1667, 0.3333, 0.4266], ["C", 0.3333, 0.6667, 0.4266], ["C", 0.3333, 0.1667, 0.4266], ["C", 0.5, 0.5, 0.4266], ["C", 0.6667, 0.8333, 0.4266], ["C", 0.5, 1.0, 0.4266], ["C", 0.6667, 0.3333, 0.4266], ["C", 0.8333, 0.6667, 0.4266], ["C", 0.8333, 0.1667, 0.4266], ["Si", 1.0, 0.5, 0.3846], ["Si", 0.1667, 0.8333, 0.3846], ["Si", 0.0, 0.0, 0.3846], ["Si", 0.1667, 0.3333, 0.3846], ["Si", 0.3333, 0.6667, 0.3846], ["Si", 0.3333, 0.1667, 0.3846], ["Si", 0.5, 0.5, 0.3846], ["Si", 0.6667, 0.8333, 0.3846], ["Si", 0.5, 1.0, 0.3846], ["Si", 0.6667, 0.3333, 0.3846], ["Si", 0.8333, 0.6667, 0.3846], ["Si", 0.8333, 0.1667, 0.3846], ["C", 0.1667, 0.6667, 0.3706], ["C", 0.3333, 0.0, 0.3706], ["C", 0.1667, 0.1667, 0.3706], ["C", 0.3333, 0.5, 0.3706], ["C", 0.5, 0.8333, 0.3706], ["C", 0.5, 0.3333, 0.3706], ["C", 0.6667, 0.6667, 0.3706], ["C", 0.8333, 0.0, 0.3706], ["C", 0.6667, 0.1667, 0.3706], ["C", 0.8333, 0.5, 0.3706], ["C", 0.0, 0.8333, 0.3706], ["C", 0.0, 0.3333, 0.3706], ["H", 0.1667, 0.6667, 0.3469], ["H", 0.3333, 0.0, 0.3469], ["H", 0.1667, 0.1667, 0.3469], ["H", 0.3333, 0.5, 0.3469], ["H", 0.5, 0.8333, 0.3469], ["H", 0.5, 0.3333, 0.3469], ["H", 0.6667, 0.6667, 0.3469], ["H", 0.8333, 0.0, 0.3469], ["H", 0.6667, 0.1667, 0.3469], ["H", 0.8333, 0.5, 0.3469], ["H", 0.0, 0.8333, 0.3469], ["H", 0.0, 0.3333, 0.3469], ["Si", 0.0022, 0.5078, 0.9999], ["Si", 0.1757, 0.8378, 0.9997], ["Si", 0.0012, 0.0028, 0.9966], ["Si", 0.1672, 0.3373, 0.9989], ["Si", 0.3342, 0.667, 0.9986], ["Si", 0.3354, 0.1668, 0.999], ["Si", 0.4956, 0.4977, 0.9985], ["Si", 0.6665, 0.8327, 0.9971], ["Si", 0.503, 0.0065, 0.9994], ["Si", 0.6705, 0.3406, 0.9987], ["Si", 0.8373, 0.6703, 0.9984], ["Si", 0.8344, 0.1708, 0.9984], ["C", 0.1682, 0.6674, 0.0148], ["C", 0.3358, 0.0024, 0.0148], ["C", 0.1658, 0.167, 0.0129], ["C", 0.3319, 0.4998, 0.0142], ["C", 0.5003, 0.8349, 0.0129], ["C", 0.4995, 0.3331, 0.0138], ["C", 0.6649, 0.6651, 0.0125], ["C", 0.8314, 1.0, 0.0126], ["C", 0.6684, 0.1704, 0.0136], ["C", 0.8334, 0.5029, 0.0144], ["C", 0.0026, 0.8357, 0.0129], ["C", 0.9989, 0.3355, 0.0134], ["Si", 0.1677, 0.6673, 0.0559], ["Si", 0.3343, 0.001, 0.0559], ["Si", 0.1668, 0.1669, 0.0549], ["Si", 0.3337, 0.5005, 0.0555], ["Si", 0.5008, 0.8341, 0.055], ["Si", 0.5005, 0.3339, 0.0553], ["Si", 0.6667, 0.6667, 0.0548], ["Si", 0.8335, 0.0004, 0.0548], ["Si", 0.6677, 0.168, 0.0553], ["Si", 0.8337, 0.5011, 0.0556], ["Si", 0.0011, 0.8345, 0.0549], ["Si", 0.0002, 0.3341, 0.0553], ["C", 0.1667, 0.5, 0.0697], ["C", 0.3333, 0.8333, 0.0697], ["C", 0.1667, 1.0, 0.0697], ["C", 0.3333, 0.3333, 0.0697], ["C", 0.5, 0.6667, 0.0697], ["C", 0.5, 0.1667, 0.0697], ["C", 0.6667, 0.5, 0.0697], ["C", 0.8333, 0.8333, 0.0697], ["C", 0.6667, 1.0, 0.0697], ["C", 0.8333, 0.3333, 0.0697], ["C", 0.0, 0.6667, 0.0697], ["C", 0.0, 0.1667, 0.0697], ["Si", 0.1667, 0.5, 0.1117], ["Si", 0.3333, 0.8333, 0.1117], ["Si", 0.1667, 1.0, 0.1117], ["Si", 0.3333, 0.3333, 0.1117], ["Si", 0.5, 0.6667, 0.1117], ["Si", 0.5, 0.1667, 0.1117], ["Si", 0.6667, 0.5, 0.1117], ["Si", 0.8333, 0.8333, 0.1117], ["Si", 0.6667, 1.0, 0.1117], ["Si", 0.8333, 0.3333, 0.1117], ["Si", 0.0, 0.6667, 0.1117], ["Si", 0.0, 0.1667, 0.1117], ["C", 0.1667, 0.6667, 0.1257], ["C", 0.3333, 0.0, 0.1257], ["C", 0.1667, 0.1667, 0.1257], ["C", 0.3333, 0.5, 0.1257], ["C", 0.5, 0.8333, 0.1257], ["C", 0.5, 0.3333, 0.1257], ["C", 0.6667, 0.6667, 0.1257], ["C", 0.8333, 0.0, 0.1257], ["C", 0.6667, 0.1667, 0.1257], ["C", 0.8333, 0.5, 0.1257], ["C", 0.0, 0.8333, 0.1257], ["C", 0.0, 0.3333, 0.1257], ["Si", 0.1667, 0.6667, 0.1676], ["Si", 0.3333, 0.0, 0.1676], ["Si", 0.1667, 0.1667, 0.1676], ["Si", 0.3333, 0.5, 0.1676], ["Si", 0.5, 0.8333, 0.1676], ["Si", 0.5, 0.3333, 0.1676], ["Si", 0.6667, 0.6667, 0.1676], ["Si", 0.8333, 0.0, 0.1676], ["Si", 0.6667, 0.1667, 0.1676], ["Si", 0.8333, 0.5, 0.1676], ["Si", 0.0, 0.8333, 0.1676], ["Si", 0.0, 0.3333, 0.1676], ["C", 1.0, 0.5, 0.1815], ["C", 0.1667, 0.8333, 0.1815], ["C", 0.0, 0.0, 0.1815], ["C", 0.1667, 0.3333, 0.1815], ["C", 0.3333, 0.6667, 0.1815], ["C", 0.3333, 0.1667, 0.1815], ["C", 0.5, 0.5, 0.1815], ["C", 0.6667, 0.8333, 0.1815], ["C", 0.5, 1.0, 0.1815], ["C", 0.6667, 0.3333, 0.1815], ["C", 0.8333, 0.6667, 0.1815], ["C", 0.8333, 0.1667, 0.1815], ["Si", 1.0, 0.5, 0.2235], ["Si", 0.1667, 0.8333, 0.2235], ["Si", 0.0, 0.0, 0.2235], ["Si", 0.1667, 0.3333, 0.2235], ["Si", 0.3333, 0.6667, 0.2235], ["Si", 0.3333, 0.1667, 0.2235], ["Si", 0.5, 0.5, 0.2235], ["Si", 0.6667, 0.8333, 0.2235], ["Si", 0.5, 1.0, 0.2235], ["Si", 0.6667, 0.3333, 0.2235], ["Si", 0.8333, 0.6667, 0.2235], ["Si", 0.8333, 0.1667, 0.2235], ["C", 0.1667, 0.6667, 0.2375], ["C", 0.3333, 0.0, 0.2375], ["C", 0.1667, 0.1667, 0.2375], ["C", 0.3333, 0.5, 0.2375], ["C", 0.5, 0.8333, 0.2375], ["C", 0.5, 0.3333, 0.2375], ["C", 0.6667, 0.6667, 0.2375], ["C", 0.8333, 0.0, 0.2375], ["C", 0.6667, 0.1667, 0.2375], ["C", 0.8333, 0.5, 0.2375], ["C", 0.0, 0.8333, 0.2375], ["C", 0.0, 0.3333, 0.2375], ["H", 0.1667, 0.6667, 0.2612], ["H", 0.3333, 0.0, 0.2612], ["H", 0.1667, 0.1667, 0.2612], ["H", 0.3333, 0.5, 0.2612], ["H", 0.5, 0.8333, 0.2612], ["H", 0.5, 0.3333, 0.2612], ["H", 0.6667, 0.6667, 0.2612], ["H", 0.8333, 0.0, 0.2612], ["H", 0.6667, 0.1667, 0.2612], ["H", 0.8333, 0.5, 0.2612], ["H", 0.0, 0.8333, 0.2612], ["H", 0.0, 0.3333, 0.2612], ["Sn", 0.7277, 0.8776, 0.8009], ["O", 0.5014, 0.8204, 0.706], ["O", 0.5211, 0.1379, 0.8687], ["Ho", 0.8931, 0.488, 0.8726], ["Ho", 0.0726, 0.8907, 0.6773], ["Ho", 0.956, 0.2021, 0.6819], ["Sn", 0.4404, 0.6536, 0.8615], ["O", 0.333, 0.1742, 0.6459], ["O", 0.5063, 0.018, 0.9636], ["O", 0.3013, 0.9871, 0.6956], ["O", 0.7531, 0.074, 0.8098], ["O", 0.7092, 0.4977, 0.8503], ["O", 0.3957, 0.4467, 0.7618], ["O", 0.4086, 0.4745, 0.8399], ["O", 0.0013, 0.6645, 0.6978], ["O", 0.3361, 0.1605, 0.9633], ["Ho", 0.8332, 0.4668, 0.6739], ["Ho", 0.7927, 0.7489, 0.863], ["O", 0.0021, 0.5216, 0.9643], ["O", 0.3322, 0.6617, 0.9632], ["O", 0.2332, 0.0719, 0.773], ["Ho", 0.6564, 0.5721, 0.9308], ["O", 0.8417, 0.67, 0.9626], ["Ho", 0.0596, 0.8973, 0.8053], ["O", 0.6216, 0.816, 0.8402], ["Ho", 0.2405, 0.8944, 0.7397], ["Sn", 0.3174, 0.3388, 0.6744], ["O", 0.1496, 0.1964, 0.6987], ["Ho", 0.1832, 0.6207, 0.6806], ["O", 0.007, 0.5015, 0.6445], ["Ho", 0.7857, 0.5137, 0.8029], ["O", 0.9186, 0.955, 0.7775], ["O", 0.2603, 0.171, 0.8879], ["O", 0.468, 0.3116, 0.6967], ["Ho", 0.8073, 0.78, 0.7399], ["O", 0.6102, 0.9899, 0.9109], ["Ho", 0.2905, 0.3249, 0.8034], ["O", 0.3235, 0.5143, 0.6951], ["O", 0.1979, 0.837, 0.9647], ["Ho", 0.0725, 0.1181, 0.744], ["O", 0.808, 0.741, 0.8126], ["O", 0.2514, 0.8633, 0.9058], ["Ho", 0.4898, 0.3384, 0.8636], ["O", 0.4574, 0.9958, 0.758], ["Sn", 0.1787, 0.6793, 0.8111], ["Ho", 0.4371, 0.1063, 0.7963], ["Ho", 0.5398, 0.6927, 0.6742], ["O", 0.1633, 0.3407, 0.9631], ["O", 0.0019, 0.0025, 0.6462], ["Ho", 0.8167, 0.0018, 0.932], ["O", 0.8358, 0.6532, 0.6472], ["O", 0.6756, 0.3505, 0.9631], ["O", 0.4953, 0.0096, 0.6453], ["O", 0.6206, 0.8092, 0.7631], ["Ho", 0.5949, 0.1959, 0.9276], ["O", 0.0873, 0.2793, 0.7777], ["O", 0.0602, 0.2199, 0.9104], ["O", 0.8588, 0.6682, 0.9011], ["O", 0.8303, 0.1756, 0.644], ["Sn", 0.0615, 0.1224, 0.8721], ["O", 0.8341, 0.1749, 0.9619], ["Sn", 0.942, 0.2667, 0.8075], ["O", 0.0312, 0.905, 0.7256], ["Ho", 0.0015, 0.368, 0.9323], ["Ho", 0.5573, 0.417, 0.7408], ["O", 0.6486, 0.3211, 0.6448], ["O", 0.0634, 0.5535, 0.905], ["O", 0.8633, 0.3088, 0.8442], ["Ho", 0.4014, 0.8375, 0.9332], ["O", 0.2753, 0.8973, 0.822], ["O", 0.8565, 0.0523, 0.7204], ["O", 0.9984, 0.6397, 0.8337], ["Ho", 0.989, 0.5403, 0.7418], ["Ho", 0.2908, 0.2791, 0.9331], ["O", 0.7983, 0.284, 0.9033], ["O", 0.5746, 0.3342, 0.7861], ["O", 0.7908, 0.571, 0.7529], ["O", 0.0439, 0.9366, 0.8538], ["O", 0.3382, 0.1823, 0.8298], ["Sn", 0.4818, 0.1445, 0.6747], ["O", 0.4826, 0.4907, 0.6455], ["O", 0.082, 0.2299, 0.8345], ["O", 0.652, 0.1962, 0.7014], ["Ho", 0.4107, 0.6363, 0.7389], ["O", 0.6648, 0.8261, 0.9609], ["O", 0.9887, 0.0016, 0.961], ["Ho", 0.04, 0.7098, 0.9315], ["O", 0.2209, 0.669, 0.7322], ["O", 0.1605, 0.3296, 0.6455], ["Ho", 0.6319, 0.0135, 0.7286], ["O", 0.9795, 0.4063, 0.7012], ["O", 0.1678, 0.8129, 0.645], ["Ho", 0.7055, 0.0983, 0.8671], ["O", 0.4774, 0.4813, 0.9627], ["O", 0.6823, 0.8441, 0.6439], ["O", 0.8467, 0.9873, 0.8819], ["O", 0.5218, 0.354, 0.9123], ["O", 0.9134, 0.4134, 0.7843], ["O", 0.5857, 0.6493, 0.8914], ["Ho", 0.2803, 0.9883, 0.867], ["O", 0.3459, 0.67, 0.6449], ["O", 0.6113, 0.6268, 0.7162], ["O", 0.0826, 0.7374, 0.7763]]}, "definitions": "The barrier for holes is the channel's valence edge less the insulator's, and that for electrons is the insulator's conduction edge less the channel's. By our own rule, the glass's valence edge passes over one filled level for every 20 anions, which in oxides usually puts it 0.2 to 0.7 eV under the highest, and with nitrogen can put it further. Its conduction edge passes over up to as many empty levels that are spread over fewer than ten atoms.", "notes_on_the_results": {"why_null": "Most of this design's stacks have no gap, so charge can cross their interfaces and pin the line-up. The mean barriers are left null, as are those of each stack with no gap."}, "run_times": ["r²SCAN and HSE06 on the channel's crystal in our DFT code (8 atoms): 8 s on 16 vCPUs (Intel Xeon).", "melt, quench and vibrations of the glass with PET-MAD, 6 runs (104 atoms): 1,401 to 1,928 s each on 4 vCPUs (AMD EPYC).", "r²SCAN relaxation of the glass in our DFT code, 6 runs (104 atoms): 164 to 677 s each on 16 vCPUs (AMD EPYC, Intel Xeon).", "levels of the glass in our DFT code, once with HSE06 and twice with dielectric-dependent PBE0, 6 runs (104 atoms): 376 to 603 s each on 16 vCPUs (Intel Xeon).", "melt and quench of the insulator on the channel with PET-MAD, 10 runs (271 atoms): 917 to 2,056 s each on 16 vCPUs (AMD EPYC).", "r²SCAN relaxation of the stack in our DFT code, 10 runs (367 atoms): 261 to 709 s each on 16 vCPUs (AMD EPYC, Intel Xeon)."]}